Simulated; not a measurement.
{"formula": "Mn2ScInO6", "space_group": "R3", "property": "Bader charges", "method": {"name": "r²SCAN+U (U = 1.7 eV on Mn), with Bader's analysis of the density", "program": "our DFT code", "known_error": "In our tests on over 100 crystals, our DFT code's and VASP's mean charges of an element differed by 0.01 e in the median, and by about 0.3 e at most, in perchlorates, where our DFT code's match a calculation with all the electrons."}, "notes": ["Sites are numbered by element in the order of the structure's list, and are given only where an element's atoms differ by 0.05 e or more.", "A Bader charge is not an oxidation state: in a salt it's usually smaller, and in an alloy it also counts how the atoms share the space.", "Our own script averages the atoms' charges, and gives any maximum of the density on a bond between two like atoms of a non-metal or metalloid to those atoms.", "The remaining notes are on the crystal's structure and ground state.", "In our tests on oxides, the gap in r²SCAN with a U missed measured ones by 0.5 eV on average, and was about as often too wide as too narrow.", "r²SCAN+U can choose the wrong magnetic order, or give one to a crystal that really has none."], "values": {"mean_charges_e": {"Mn": 1.79, "Sc": 2.1, "In": 1.96, "O": -1.27}, "charges_of_unlike_sites_e": {"Mn1": 1.96, "Mn2": 1.61}, "mean_basin_volumes_Å3": {"Mn": 8.1, "Sc": 8.5, "In": 11.9, "O": 12.5}}, "structure": {"cell": {"a": 5.246, "c": 14.067}, "sites": [["Mn", "3a", 0, 0, 0], ["Mn", "3a", 0, 0, 0.4871], ["Sc", "3a", 0, 0, 0.6983], ["In", "3a", 0, 0, 0.2081], ["O", "9b", 0.0086, 0.2935, 0.0876], ["O", "9b", 0.0046, 0.6251, 0.2627]], "relaxed_in": "r²SCAN+U (U = 1.7 eV on Mn)", "starting_structure": "a calculated one from the Alexandria database"}, "ground_state": {"method": "r²SCAN+U", "program": "our DFT code", "energy_above_hull_meV_per_atom": 59, "magnetic_order": "ferromagnetic"}, "run_times": {"this_property": ["Our DFT code, r²SCAN+U single point with Bader charges (10 atoms, 432 k-points, spin-polarised): 27 s on 16 vCPUs (Intel Xeon)."]}}